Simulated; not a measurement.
{"formula": "Sr3CeFe2O9", "space_group": "P-3m1", "property": "orbital make-up of the electronic states", "method": {"name": "r²SCAN+U (U = 1 eV on Ce and 2.5 eV on Fe), with Löwdin's projections of the states", "program": "dft", "known_error": "We haven't tested it with a U on an f shell, and without a U another choice of orbitals often changes a share by 10 to 60% of itself, and typically moves a centre by 0.1 eV, or by 0.3 for an early metal's d and 0.7 for a metal's p."}, "notes": ["The DFT code projects the states on free atoms' orbitals, made orthogonal by Löwdin's method, and our own script averages over energy, so counts and shares are approximate.", "A shell's centre is the mean energy of the middle 80% of its filled states, over all its element's atoms, and its marks are the means around their 10% and 90% points. Its count includes its share of the bonds, so a formally empty shell has one too.", "What a shell has below the lowest energy that is counted, as in the 2s bands of N, O and F, is left out, so its count can be short.", "Energies are from the Fermi level, and states are counted down to −12 eV. A shell may have gaps between its marks, so its centre is a mean and needn't be a level. Weight in a distant band can pull a mark far out, and the centre too.", "The U lowers the filled states of the shell that it acts on and raises the empty ones, so these figures depend on its size.", "Densities of states are of both spins, and are converged to about 5%, except beside narrow peaks and in dips. Those at the Fermi level are averaged over about 0.1 eV, so beside a steep edge they take in its tail.", "The rest of the states lies in shells that aren't named, such as most elements' outer s, or in no orbital, as between the atoms. Most metals' empty p shells aren't projected on, so their neighbours' counts and shares take in part of that weight.", "The empty d shell of Sr is projected on for the shares, and not for the counts.", "The d shells of Sr and Ce are wide enough to take in part of the neighbours' states, so their weight in the filled states and at the Fermi level can be too high.", "These states are calculated without spin–orbit coupling, which would split Ce 4f.", "The remaining notes are on the crystal's structure and ground state.", "r²SCAN+U can choose the wrong magnetic order, or give one to a crystal that really has none."], "caution": "The crystal's structure or ground state is in some doubt; see the notes after the results.", "structure": {"cell": {"a": 5.638, "c": 7.142}, "sites": [["Sr", "1a", 0, 0, 0], ["Sr", "2d", "1/3", "2/3", 0.2927], ["Ce", "1b", 0, 0, 0.5], ["Fe", "2d", "1/3", "2/3", 0.8421], ["O", "3e", 0.5, 0, 0], ["O", "6i", 0.1742, 0.8258, 0.6899]], "relaxed_in": "r²SCAN+U (U = 1 eV on Ce and 2.5 eV on Fe)", "starting_structure": "a calculated one from the Alexandria database"}, "values": {"filled_shells": {"Ce 5d": {"electrons_per_atom": 1.6, "centre_eV": -3.5, "lower_mark_eV": -5.2, "upper_mark_eV": -1.9}, "Ce 4f": {"electrons_per_atom": 0.9, "centre_eV": -2.11, "lower_mark_eV": -3.6, "upper_mark_eV": -0.7}, "Fe 3d": {"electrons_per_atom": 5.6, "centre_eV": -6.08, "lower_mark_eV": -7.2, "upper_mark_eV": -2.5}, "O 2p": {"electrons_per_atom": 5.0, "centre_eV": -2.62, "lower_mark_eV": -5.0, "upper_mark_eV": -1.1}}, "states_at_the_fermi_level_per_eV_per_atom": 0.069, "mean_states_per_eV_per_atom_in_ranges_from_the_fermi_level": {"−1.5 to 0 eV": 0.45, "−0.3 to 0 eV": 0.093, "0 to 0.3 eV": 0.06, "0 to 1.5 eV": 0.092}, "shares_at_the_fermi_level_percent": {"O 2p": 65, "Fe 3d": 18, "Ce 4f": 8, "Ce 5d": 1, "the rest": 8}, "states_at_the_fermi_level_per_eV_per_atom_of_its_element": {"Sr 4d": 0.001, "Ce 5d": 0.009, "Ce 4f": 0.085, "Fe 3d": 0.095, "O 2p": 0.075}}, "ground_state": {"method": "r²SCAN+U", "program": "dft", "energy_above_hull_meV_per_atom": 83, "magnetic_order": "ferromagnetic"}, "notes_on_the_results": {"notes": ["Within 1.5 eV of the Fermi level the density of states, per eV and atom and averaged over about 0.1 eV, is highest (1.08) at the lower end of that range. Unaveraged, it is under 0.002, as in a gap or a very light band, from about +1.20 to +1.45 eV.", "The remaining notes are on the crystal's structure and ground state.", "The Fe ions lie on a symmetry axis and, by a rough count from the net moment, may have their d level partly filled, and no run started from a Jahn–Teller distortion that alternates from ion to ion. So r²SCAN+U could have missed a gap that needs such a distortion, or an order of the orbitals or charges.", "The electrons with a U may settle in several states, and this is the lowest that a search found in this cell.", "The crystal comes out as a metal with its U, which suits insulators: a U favours moments, and an order of charges or orbitals that would open a gap can be missed."]}, "run_times": {"this_property": ["r²SCAN+U single point with density of states, 2 runs (15 atoms, 245 k-points, 1,764-point k-mesh for the density of states, spin-polarised): 64 to 67 s each on 16 vCPUs (Intel Xeon).", "Of these, the runs added for the analysis of the shells (methods run: r²SCAN+U) used 18 vCPU-minutes.", "Of these, the runs added for the analysis of the Fermi level (methods run: r²SCAN+U) used 17 vCPU-minutes.", "A calculation may also rest on runs that weren't added for it."]}}